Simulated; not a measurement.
{"formula": "Hf(SeO3)2", "space_group": "P2_1/c", "property": "surface energy and band edges", "of": {"face": "(1 0 -2)", "termination": "O, with O at 0.84 Å and O at 0.99 Å beneath it as cut"}, "method": {"name": "r²SCAN on a slab, with HSE06 for the band edges that are marked so", "program": "dft", "known_error": "In our tests on ten faces, ionisation energies were on average 0.4 eV off in HSE06 and 0.8 in r²SCAN, and up to 1.1 and 1.7 too low (MgO), and seven faces' affinities 0.3 and 0.4 eV off on average, and up to 0.9 and 1.2; the surface energy is untested."}, "notes": ["The band edges are the crystal's own, and leave out the face's states in the gap.", "The cut breaks 4.6 Hf–O (2.08 Å) bonds per nm², for the two new faces together.", "The slab is bare and stoichiometric. A learned potential (PET-OMat) chose its cut and starting positions, from which r²SCAN relaxed it, with its middle held. A reconstruction may have been missed.", "The values leave out spin–orbit coupling.", "The remaining notes are on the crystal's structure and ground state.", "The gap in r²SCAN is typically 20 to 30% too narrow, by our tests."], "structure": {"cell": {"a": 4.967, "b": 8.664, "c": 7.013, "beta": 110.53}, "sites": [["Hf", "2a", 0, 0, 0], ["Se", "4e", 0.351, 0.1337, 0.6651], ["O", "4e", 0.106, 0.0431, 0.7436], ["O", "4e", 0.241, 0.1802, 0.16], ["O", "4e", 0.3576, 0.6428, 0.6167]], "relaxed_in": "r²SCAN", "starting_structure": "a guess, made by putting other elements into another crystal's structure, and relaxing or resizing it with learned potentials", "slab": {"atoms": 108, "thickness_A": 19.7, "surface_cell": {"a": 8.66, "b": 9.95, "gamma": 90.0}}}, "values": {"surface_energy_J_per_m2": 0.63, "ionisation_energy_eV": 8.3, "electron_affinity_eV": 3.64, "ionisation_energy_hse06_eV": 8.98, "electron_affinity_hse06_eV": 3.29, "gap_at_face_eV": 3.63, "filled_surface_states_above_valence_top_eV": 1.04, "tensile_surface_stress_averaged_over_directions_N_per_m": 0.9, "outer_atoms_move_out_from_slab_middle_A": {"O": -0.01}}, "ground_state": {"method": "r²SCAN", "program": "dft", "energy_above_hull_meV_per_atom": 0, "magnetic_order": "none"}, "notes_on_the_results": {"notes": ["Another cut of this face gives 0.62 J/m²."]}, "run_times": {"this_property": ["The learned potential PET-OMat, first guess at the structure, which DFT may not use (18 atoms): 12 s on 4 vCPUs (AMD EPYC).", "The learned potential PET-OMat, screening and relaxations of candidate slabs, 4 runs: from 2.4 min (at most 128 atoms, 1 face) to 12 min (at most 128 atoms, 12 faces) on 16 vCPUs (AMD EPYC), summing to 23 min.", "r²SCAN relaxation in a fixed cell, 8 runs (cell with vacuum): from 31 s (36 atoms, 8 k-points, 6 steps) to 2.9 min (108 atoms, 4 k-points, 9 steps) on 16 vCPUs (Intel Xeon), summing to 9.9 min.", "r²SCAN single point, 11 runs (cell with vacuum): from 17 s (36 atoms, 6 k-points) to 3.0 min (108 atoms, 9 k-points) on 16 vCPUs, summing to 8.9 min.", "r²SCAN single point, 4 runs: from 24 s (18 atoms, 60 k-points) to 78 s (36 atoms, 6 k-points, cell with vacuum) on 4 vCPUs (Intel Xeon), summing to 2.6 min.", "r²SCAN single point with band energies, 4 runs (cell with vacuum): from 40 s (54 atoms, 10 k-points, bands at 22 k-points) to 6.9 min (108 atoms, 9 k-points, bands at 14 k-points) on 16 vCPUs, summing to 13 min.", "r²SCAN single point with band energies, 2 runs (18 atoms, bands at 1 k-point): 16 s (24 k-points) and 22 s (45 k-points) on 4 vCPUs (Intel Xeon).", "HSE06 single point with band energies (18 atoms, 24 k-points, bands at 5 k-points): 33 s on 16 vCPUs (Intel Xeon).", "HSE06 single point, 4 runs (cell with vacuum): from 71 s (36 atoms, 6 k-points) to 4.1 min (72 atoms, 4 k-points) on 16 vCPUs (Intel Xeon), summing to 11 min.", "Together these used 18 vCPU-hours.", "These runs were for 4 cuts of its faces together."]}}